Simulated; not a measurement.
{"formula": "CsGeBr3", "space_group": "R3m", "property": "relaxed structure and ground state", "method": {"name": "BEEF-vdW", "program": "VASP 6.6.1", "in_general": "The crystal is relaxed with density functional theory in VASP, a plane-wave PAW code, using BEEF-vdW, a nonlocal van der Waals functional that was trained on molecules, solids and surfaces, with spin. DFT starts from a learned potential's guess (PET-MAD or PET-OMat) where that lies near the starting structure, and from the starting structure too where the guess goes far. A few collinear magnetic orders are tried wherever a moment survives, and the relaxation keeps the starting symmetry unless such an order lowers it. All this is at 0 K, for perfectly ordered crystals, without zero-point energy, spin–orbit coupling or a Hubbard U. VASP gives the energies, forces and stresses, and our own optimiser moves the atoms and the cell, with the stress corrected for the finite cutoff."}, "structure": {"cell": {"a": 8.169, "c": 10.508}, "sites": [["Cs", "3a", 0, 0, 0], ["Ge", "3a", 0, 0, 0.471], ["Br", "9b", 0.1575, 0.8425, 0.3478]], "relaxed_in": "BEEF-vdW", "starting_structure": "a calculated one from the Materials Project", "before_relaxation": {"space_group": "R3m", "cell": {"a": 7.939, "c": 10.005}, "sites": [["Cs", "3a", 0, 0, 0], ["Ge", "3a", 0, 0, 0.4758], ["Br", "9b", 0.1589, 0.8411, 0.3452]]}}, "values": {"volume_Å3_per_atom": 40.48, "density_g_per_cm3": 3.65, "formation_energy_eV_per_atom": -1.197, "band_gap_eV": 1.81, "least_direct_gap_eV": 1.81, "magnetic_order": "none"}, "notes_on_the_results": {"notes": ["Relaxed CsGeBr₃: space group R3m, 5 atoms in the primitive cell, 40.48 Å³ per atom, 3.65 g/cm³", "Neighbours: Cs has 12 Br (6 at 4.09, 3 at 4.17 and 3 at 4.28 Å) [CsBr₁₂ cuboctahedron]. Ge has 3 Br at 2.58 Å [GeBr₃ trigonal pyramid]. Br has 1 Ge at 2.58 Å and 4 Cs (2 at 4.09, 1 at 4.17 and 1 at 4.28 Å).", "Formation energy: −1.197 eV per atom, from bcc Cs (space group Im-3m), Ge (space group Fd-3m) and solid Br₂ (space group Cmce).", "Magnetism: no moments survive from a start with parallel spins.", "Band gap (BEEF-vdW): 1.81 eV, direct, at the zone-boundary point k = (0, 0, 1.5). Here k is in the reciprocal axes of the conventional cell."]}, "run_times": {"this_calculation": ["VASP, BEEF-vdW single point (5 atoms, 32 k-points, spin-polarised, light settings): 23 s on 16 vCPUs (Intel Xeon).", "The learned potential PET-OMat, finite-difference Hessian to precondition DFT's relaxation, 2 runs (5 atoms): 9 to 12 s each on 4 vCPUs (AMD EPYC).", "VASP, BEEF-vdW relaxation, 2 runs (5 atoms): 76 s (108 k-points, 3 steps) and 1.9 min (32 k-points, 5 steps) on 16 vCPUs.", "VASP, BEEF-vdW single point with band energies (5 atoms, 54 k-points, bands at 39 k-points): 36 s on 16 vCPUs (Intel Xeon).", "Together these used 68 vCPU-minutes."]}}